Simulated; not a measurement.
{"formula": "Ba5(BO3)3F", "space_group": "Pnma", "property": "relaxed structure and ground state", "method": {"name": "revPBE", "program": "dft", "in_general": "The crystal is relaxed with density functional theory in a plane-wave PAW code, using revPBE, a GGA functional, with spin. DFT starts from a learned potential's guess (PET-MAD or PET-OMat) where that lies near the starting structure, and from the starting structure too where the guess goes far. A few collinear magnetic orders are tried wherever a moment survives, and the relaxation keeps the starting symmetry unless such an order lowers it. All this is at 0 K, for perfectly ordered crystals, without zero-point energy, spin–orbit coupling, a Hubbard U or long-range dispersion forces."}, "values": {"volume_Å3_per_atom": 17.32, "density_g_per_cm3": 4.7, "formation_energy_eV_per_atom": -2.774, "band_gap_eV": 4.07, "least_direct_gap_eV": 4.07, "magnetic_order": "none"}, "structure": {"cell": {"a": 7.839, "b": 15.253, "c": 10.428}, "sites": [["Ba", "4c", 0.2142, 0.25, 0.02], ["Ba", "8d", 0.0214, 0.611, 0.2565], ["Ba", "8d", 0.2614, 0.1179, 0.376], ["B", "4c", 0.2273, 0.25, 0.6145], ["B", "8d", 0.1996, 0.041, 0.0626], ["O", "4c", 0.0759, 0.25, 0.5447], ["O", "4c", 0.224, 0.25, 0.7494], ["O", "4c", 0.3849, 0.25, 0.552], ["O", "8d", 0.1007, 0.0917, 0.1462], ["O", "8d", 0.2297, 0.0379, 0.6064], ["O", "8d", 0.2266, 0.0681, 0.9354], ["F", "4c", 0.3739, 0.25, 0.2376]], "relaxed_in": "revPBE", "starting_structure": "a measured one from the Crystallography Open Database", "before_relaxation": {"space_group": "Pnma", "cell": {"a": 7.608, "b": 14.83, "c": 10.287}, "sites": [["Ba", "4c", 0.2123, 0.25, 0.0207], ["Ba", "8d", 0.0262, 0.6101, 0.2517], ["Ba", "8d", 0.2441, 0.1195, 0.3737], ["B", "4c", 0.2194, 0.25, 0.6147], ["B", "8d", 0.1996, 0.0407, 0.0597], ["O", "4c", 0.0654, 0.25, 0.5461], ["O", "4c", 0.2187, 0.25, 0.7494], ["O", "4c", 0.3794, 0.25, 0.5507], ["O", "8d", 0.0919, 0.0884, 0.1428], ["O", "8d", 0.2193, 0.0373, 0.6052], ["O", "8d", 0.2265, 0.0685, 0.9336], ["F", "4c", 0.3984, 0.25, 0.2351]]}}, "measured": ["Measured at an unlisted temperature: a = 7.608 Å, b = 14.830 Å and c = 10.287 Å (Rashchenko et al., Journal of Applied Crystallography, 2013; COD 2300387). The relaxed volume is 7.4% larger. In the measured cell, the relaxed fractional coordinates put every atom within 0.19 Å of its measured place."], "notes_on_the_results": {"notes": ["Relaxed Ba₅(BO₃)₃F: space group Pnma, 72 atoms in the primitive cell, 17.32 Å³ per atom, 4.70 g/cm³", "Neighbours: Ba1 has 1 F at 2.59 Å and 7 O at 2.69 to 2.91 Å. Ba2 has 9 O at 2.68 to 3.36 Å. Ba3 has 1 F at 2.63 Å and 6 O at 2.70 to 3.04 Å [1 more O at 3.68 Å]. B1 and B2 have 3 O at 1.39 to 1.41 Å. O1, O2 and O3 have 1 B at 1.39 to 1.41 Å and 5 Ba at 2.69 to 3.10 Å. O4 has 1 B at 1.40 Å and 4 Ba (3 at 2.70 to 2.89 and 1 at 3.36 Å). O5 has 1 B at 1.40 Å and 3 Ba (1 at 2.68, 1 at 2.71 and 1 at 2.74 Å). O6 has 1 B at 1.40 Å and 4 Ba (1 at 2.80, 1 at 2.87 and 2 at 2.91 Å). F has 3 Ba (1 at 2.59 and 2 at 2.63 Å). The shortest Ba–B distance is 3.12 Å and Ba–Ba 3.92 Å.", "Formation energy: −2.774 eV per atom, from bcc Ba (space group Im-3m), α-rhombohedral B (space group R-3m), O₂ molecules and F₂ molecules.", "Magnetism: no moments survive from a start with parallel spins.", "Band gap (revPBE): 4.07 eV, direct, at Γ."]}, "run_times": {"this_calculation": ["The learned potential PET-MAD, first guess at the structure, which DFT may not use (72 atoms): 19 s on 4 vCPUs (AMD EPYC).", "revPBE single point, 2 runs (72 atoms): 20 s (36 k-points) and 21 s (12 k-points, spin-polarised) on 16 vCPUs (AMD EPYC).", "revPBE relaxation (72 atoms, 12 k-points, 7 steps): 22 s on 16 vCPUs (AMD EPYC).", "revPBE single point with band energies, 2 runs (72 atoms, 12 k-points): 21 s (bands at 4 k-points) and 35 s (bands at 28 k-points) on 16 vCPUs (AMD EPYC).", "Together these used 33 vCPU-minutes."]}}